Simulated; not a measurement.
{"formula": "AlPO4", "space_group": "C222_1", "property": "Raman spectrum", "method": {"name": "harmonic modes at Γ, from force constants, Born charges and Raman tensors by perturbation theory in r²SCAN, with Placzek's formula for a powder's areas at 532 nm and 300 K, off resonance", "program": "The DFT code, with our own scripts for the modes, their symmetries and their areas", "known_error": "In our tests on 40 insulators, half of 110 measured Raman lines were met within 1.4%, and nine in ten within 7%; the line of largest area was the one that is measured strongest in 8 of 10 crystals (whose spectra we took from memory), and no efficiency was set against a measured one."}, "notes": ["Strongest means of largest area. Widths aren't calculated, and a narrow line may stand taller.", "Only a few kinds of bond are examined in naming a mode's motion, so it may also stretch others.", "Stability away from Γ wasn't calculated.", "The remaining notes are on the crystal's structure and ground state.", "The gap in r²SCAN is typically 20 to 30% too narrow, by our tests."], "caution": "Some of these results are doubtful; see the notes after them.", "values": {"lines_allowed_by_symmetry": 33, "strongest_line_cm-1": 277, "strongest_line_percent_of_area": 23, "strongest_line_efficiency_1e-9_per_cm_per_sr": 16, "total_efficiency_1e-9_per_cm_per_sr": 69, "lines": [{"frequency_cm-1": 47, "symmetry": "B1", "area_percent_of_strongest": null, "kinetic_energy_and_motion": "O 97%; turns PO₄ groups"}, {"frequency_cm-1": 107, "symmetry": "B1", "area_percent_of_strongest": 23, "kinetic_energy_and_motion": "O 65%, P 18%, Al 18%"}, {"frequency_cm-1": 128, "symmetry": "B3", "area_percent_of_strongest": "<1", "kinetic_energy_and_motion": "O 85%; turns PO₄ groups"}, {"frequency_cm-1": 147, "symmetry": "B2", "area_percent_of_strongest": "<1", "kinetic_energy_and_motion": "O 87%; turns PO₄ groups"}, {"frequency_cm-1": 186, "symmetry": "B3", "area_percent_of_strongest": 2, "kinetic_energy_and_motion": "O 100%; turns PO₄ groups"}, {"frequency_cm-1": 188, "symmetry": "A", "area_percent_of_strongest": 77, "kinetic_energy_and_motion": "O 52%, P 31%, Al 17%; shifts PO₄ groups"}, {"frequency_cm-1": 230, "symmetry": "B1", "area_percent_of_strongest": "<1", "kinetic_energy_and_motion": "O 79%"}, {"frequency_cm-1": 277, "symmetry": "A", "area_percent_of_strongest": 100, "kinetic_energy_and_motion": "O 91%; turns PO₄ groups"}, {"frequency_cm-1": 351, "symmetry": "B2", "area_percent_of_strongest": 4, "kinetic_energy_and_motion": "O 99%; bends PO₄ groups"}, {"frequency_cm-1": 353, "symmetry": "B3", "area_percent_of_strongest": "<1", "kinetic_energy_and_motion": "O 81%, P 18%"}, {"frequency_cm-1": 374, "symmetry": "B2", "area_percent_of_strongest": 4, "kinetic_energy_and_motion": "O 63%, Al 37%"}, {"frequency_cm-1": 378, "symmetry": "A", "area_percent_of_strongest": 20, "kinetic_energy_and_motion": "O 84%, Al 16%; bends PO₄ groups"}, {"frequency_cm-1": 387, "symmetry": "A", "area_percent_of_strongest": 73, "kinetic_energy_and_motion": "O 85%, Al 15%; bends PO₄ groups"}, {"frequency_cm-1": 398, "symmetry": "B1", "area_percent_of_strongest": "<1", "kinetic_energy_and_motion": "Al 46%, O 44%"}, {"frequency_cm-1": 443, "symmetry": "B3", "area_percent_of_strongest": 2, "kinetic_energy_and_motion": "O 52%, Al 42%"}, {"frequency_cm-1": 482, "symmetry": "A", "area_percent_of_strongest": 26, "kinetic_energy_and_motion": "O 89%; bends PO₄ groups"}, {"frequency_cm-1": 488, "symmetry": "B1", "area_percent_of_strongest": 3, "kinetic_energy_and_motion": "O 61%, Al 31%; bends PO₄ groups"}, {"frequency_cm-1": 491, "symmetry": "B2", "area_percent_of_strongest": 1, "kinetic_energy_and_motion": "O 81%; bends PO₄ groups"}, {"frequency_cm-1": 560, "symmetry": "B2", "area_percent_of_strongest": "<1", "kinetic_energy_and_motion": "Al 72%, O 24%"}, {"frequency_cm-1": 617, "symmetry": "B3", "area_percent_of_strongest": "<1", "kinetic_energy_and_motion": "O 53%, P 43%; bends PO₄ groups"}, {"frequency_cm-1": 711, "symmetry": "B1", "area_percent_of_strongest": "<1", "kinetic_energy_and_motion": "Al 40%, P 32%, O 28%; stretches Al–O"}, {"frequency_cm-1": 715, "symmetry": "A", "area_percent_of_strongest": 4, "kinetic_energy_and_motion": "Al 38%, O 31%, P 31%; stretches Al–O"}, {"frequency_cm-1": 717, "symmetry": "B2", "area_percent_of_strongest": "<1", "kinetic_energy_and_motion": "Al 38%, O 34%, P 29%; stretches Al–O"}, {"frequency_cm-1": 728, "symmetry": "B1", "area_percent_of_strongest": "<1", "kinetic_energy_and_motion": "O 35%, P 33%, Al 32%; bends PO₄ groups"}, {"frequency_cm-1": 739, "symmetry": "B3", "area_percent_of_strongest": "<1", "kinetic_energy_and_motion": "O 41%, P 30%, Al 29%; bends PO₄ groups"}, {"frequency_cm-1": 1106, "symmetry": "A", "area_percent_of_strongest": 9, "kinetic_energy_and_motion": "O 70%, P 29%; stretches P–O antisymmetrically"}, {"frequency_cm-1": 1109, "symmetry": "B1", "area_percent_of_strongest": 1, "kinetic_energy_and_motion": "O 69%, P 30%; stretches P–O antisymmetrically"}, {"frequency_cm-1": 1111, "symmetry": "B3", "area_percent_of_strongest": 4, "kinetic_energy_and_motion": "O 68%, P 31%; stretches P–O antisymmetrically"}, {"frequency_cm-1": 1111, "symmetry": "B2", "area_percent_of_strongest": 5, "kinetic_energy_and_motion": "O 68%, P 31%; stretches P–O antisymmetrically"}, {"frequency_cm-1": 1112, "symmetry": "B1", "area_percent_of_strongest": 7, "kinetic_energy_and_motion": "O 68%, P 31%; stretches P–O antisymmetrically"}, {"frequency_cm-1": 1119, "symmetry": "A", "area_percent_of_strongest": 69, "kinetic_energy_and_motion": "O 99%; stretches P–O symmetrically"}, {"frequency_cm-1": 1143, "symmetry": "B2", "area_percent_of_strongest": "<1", "kinetic_energy_and_motion": "O 91%; stretches P–O symmetrically"}, {"frequency_cm-1": 1227, "symmetry": "B3", "area_percent_of_strongest": 2, "kinetic_energy_and_motion": "O 67%, P 33%; stretches P–O antisymmetrically"}], "optical_modes_by_where_symmetry_allows_them": {"Raman": "8A", "Raman and infrared": "9B1 + 8B2 + 8B3"}, "mean_electronic_permittivity": 2.14}, "measured": ["Measured on AlPO4 (P3221): electronic permittivity 2.35 (along c, optical value quoted from Weber's handbook).", "Measured on AlPO4 (P3221): electronic permittivity 2.32 (in the basal plane, optical value quoted from Weber's handbook)."], "structure": {"cell": {"a": 7.096, "b": 7.111, "c": 6.996}, "sites": [["Al", "4a", 0.1974, 0, 0], ["P", "4b", 0, 0.3043, 0.25], ["O", "8c", 0.0541, 0.1828, 0.0784], ["O", "8c", 0.1662, 0.4286, 0.3067]], "relaxed_in": "r²SCAN", "starting_structure": "a calculated one from the Materials Project"}, "ground_state": {"method": "r²SCAN", "program": "dft", "energy_above_hull_meV_per_atom": 8, "magnetic_order": "none"}, "notes_on_the_results": {"notes": ["Its lines under 50 cm⁻¹ aren't counted among the strongest, in the shares or in the efficiencies. They lie close to the laser's own line, and their areas go nearly as the inverse square of an unsure frequency. As calculated, and in percent of the strongest line above 50 cm⁻¹, the area is 1 at 47 cm⁻¹.", "The line at 188 cm⁻¹ is 77% as strong as the strongest, so the calculation's error could make them change places.", "In the vibration at 277 cm⁻¹, with the largest move of an atom taken as 0.1 Å, the first-order changes of length include +0.01 to +0.03 Å for Al–O (1.74 Å long).", "For the three strongest lines above 50 cm⁻¹, the sites with at least 15% of the kinetic energy are: O1 (71%) and O2 (20%) in the A line at 277 cm⁻¹; O2 (32%), P (31%), O1 (20%) and Al (17%) in the A line at 188 cm⁻¹; O2 (64%), O1 (21%) and Al (15%) in the A line at 387 cm⁻¹. An element's sites are numbered in the structure's order.", "Polar modes are given at their transverse frequencies, with only the Raman area that is scattered within about 15 cm⁻¹ of those. Their longitudinal and oblique waves scatter at other frequencies, up to 1259 cm⁻¹, and are left out of the lines, the total and the shares.", "The remaining notes are on the crystal's structure and ground state.", "The crystal lies 8 meV per atom above another structure of this formula, a measured one (COD 9010367) in space group P3_121."]}, "run_times": {"this_property": ["r²SCAN DFPT Γ-point phonons, permittivity and Born charges with their ground state (12 atoms, 72 k-points, further k-points of its own for the field's response): 13 s on 16 vCPUs (AMD EPYC).", "r²SCAN DFPT Raman tensors and χ⁽²⁾ with their ground state (12 atoms, 3×3×3 k-mesh, 75-point k-mesh for the density and further k-points of its own for the field's response): 10 s on 16 vCPUs (AMD EPYC).", "Together these used 6.1 vCPU-minutes."]}}